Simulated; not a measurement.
{"formula": "Na2CdFeCl6", "space_group": "P1", "property": "refractive index and optical absorption", "method": {"name": "r²SCAN+U by independent particles, moved to HSE06's gap, without excitons, local fields, phonons or spin–orbit coupling", "program": "dft", "known_error": "We have no test on magnets, and in our tests on 54 other crystals with direct gaps over 1.2 eV, it missed the refractive index measured below the gap by 3% on average."}, "notes": ["In a magnet one shift for all transitions is crude, and those within an ion's own shell, which colour many such crystals, are missing.", "The onsets share the error of HSE06's gap. In our tests on 44 magnetic insulators of 3d metals, HSE06 missed the measured gap, mostly an edge of absorption, by 0.7 eV on average, and was usually too wide.", "The remaining notes are on the crystal's structure and ground state.", "In our tests on five chlorides and bromides, the gap in r²SCAN with a U was up to 1.5 eV too narrow.", "r²SCAN+U can choose the wrong magnetic order, or give one to a crystal that really has none.", "With a U, an order of the d orbitals can distort a crystal far more than it really does."], "caution": "Some of these results are doubtful; see the notes after them.", "structure": {"cell": {"a": 6.704, "b": 6.748, "c": 7.054, "alpha": 61.84, "beta": 62, "gamma": 60.41}, "sites": [["Na", "1a", 0, 0, 0], ["Na", "1a", 0.4982, 0.4921, 0.5101], ["Cd", "1a", 0.2959, 0.2931, 0.1174], ["Fe", "1a", 0.7959, 0.7971, 0.6103], ["Cl", "1a", 0.0512, 0.6801, 0.8287], ["Cl", "1a", 0.1657, 0.5722, 0.3407], ["Cl", "1a", 0.4334, 0.0567, 0.8353], ["Cl", "1a", 0.5751, 0.9136, 0.3493], ["Cl", "1a", 0.674, 0.433, 0.8357], ["Cl", "1a", 0.9195, 0.1666, 0.3419]], "relaxed_in": "r²SCAN+U (U = 2.5 eV on Fe)", "starting_structure": "a calculated one from the Alexandria database"}, "values": {"refractive_index_at_long_wavelengths": 1.77, "electronic_permittivity": 3.14, "refractive_index_at_589_nm": 1.81, "refractive_index_at_589_nm_by_polarisation": {"nearly perpendicular to the ac plane": 1.8, "at 51° from c": 1.81, "at 23° from a": 1.82}, "birefringence_at_long_wavelengths": 0.01, "birefringence_at_589_nm": 0.012, "abbe_number": 30, "onset_of_direct_absorption_at_1_per_μm_eV": 4.53, "onset_above_band_gap_eV": 0.87, "onset_of_direct_absorption_at_10_per_μm_eV": 5.0, "direct_absorption_at_589_nm_per_μm": 0, "efficiency_of_an_ideal_solar_cell_0.5_μm_thick_by_direct_absorption_percent": 0.1}, "ground_state": {"method": "r²SCAN+U", "program": "dft", "energy_above_hull_meV_per_atom": 29, "magnetic_order": "antiferromagnetic"}, "notes_on_the_results": {"notes": ["Every transition is moved up by 0.52 eV, which makes the least direct gap 3.67 eV, as in HSE06. That is also its band gap, to within 0.02 eV.", "The transition across r²SCAN+U's least direct gap is forbidden or nearly so: its Kane energy 2|p|²/m is under 0.01 eV. No transition at that point up to 3.0 eV higher has a mean Kane energy of 1 eV.", "Direct absorption that is under 1 per μm, but can still matter in a thick piece, begins at the least direct gap of 3.67 eV.", "Some polarisation reaches 1 per μm at 3.98 eV, but from 4.02 to 4.47 eV none does, and only at 4.56 eV do they all. The first polarisation lies at 37° from b and the last at 45° from a, 83° apart. In between, the strongest absorption falls back to 0.13 per μm, at 4.07 eV.", "Up to 11 eV, the mean ε₂, smoothed by 0.1 eV, has peaks of 2.1 at 5.9 eV and 3.6 at 9.4 eV.", "A weaker band lies below the main absorption, and the onset at 1 per μm may be either's.", "The remaining notes are on the crystal's structure and ground state.", "The crystal's relaxation began in space group R3 with 10 atoms in the primitive cell, and didn't keep that symmetry."]}, "run_times": {"this_property": ["HSE06 single point with band energies (20 atoms, 12 k-points, bands at 6 k-points, spin-polarised): 3.1 min on 16 vCPUs (Intel Xeon).", "r²SCAN+U single point with independent-particle optics (20 atoms, 105 k-points, 192 bands, k·p interpolation between the k-points, spin-polarised): 6.1 min on 16 vCPUs (Intel Xeon).", "r²SCAN+U single point with independent-particle optics (20 atoms, 105 k-points, 1 k-point for the optics, 49 empty bands, spin-polarised): 3.4 min on 16 vCPUs (Intel Xeon).", "Together these used 3.4 vCPU-hours."]}}